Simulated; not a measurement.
{"formula": "Cd2Ge2As3P", "space_group": "C2", "property": "Seebeck coefficient against doping and temperature", "of": {"carriers": "holes"}, "method": {"name": "Boltzmann equation at a constant relaxation time, on HSE06's bands with spin–orbit coupling, as our own script fitted them to its levels and r²SCAN's", "program": "The DFT code and BoltzTraP2 26.3.1", "known_error": "In our tests on 16 doped crystals with gaps under 1 eV in r²SCAN, it missed 66 measured coefficients by 20 μV/K in the median, and nine in ten by under 70."}, "notes": ["BoltzTraP2 interpolated the bands from 370 k-points that symmetry leaves distinct, and misses further points near the edges by about 2 meV.", "Each mass is that of one parabolic band with as many holes and the same conductivity or Seebeck coefficient.", "The values without an axis are for grains of all orientations side by side. In so low a symmetry the axes are the conductivity's principal ones, which are found anew at each doping and temperature.", "While one sign of carrier conducts, the coefficient depends on how the relaxation time changes with energy, and not on its length. The second set of values has scattering in proportion to the density of states, which in doped crystals missed measurements by more, nearly always falling short, and sometimes had the wrong sign.", "Doping only moves the Fermi level in the static crystal's bands, which is crude at 10²¹ per cm³. Phonon drag and polarons are left out, and whether the crystal can be so doped or so heated isn't calculated."], "caution": "Some of these results are doubtful; see the notes after them.", "values": {"net_doping_per_cm3": [1e+18, 1e+19, 1e+20, 1e+21], "seebeck_coefficient_microvolt_per_K": {"300 K": [336, 176, 91, 39], "600 K": [501, 314, 170, 76], "900 K": [582, 407, 234, 106]}, "seebeck_coefficient_with_scattering_by_density_of_states_microvolt_per_K": {"300 K": [233, 73, 20, 7], "600 K": [363, 178, 55, 14], "900 K": [195, 256, 102, 24]}, "seebeck_coefficient_by_axis_microvolt_per_K": {"best conducting": {"300 K": [310, 150, 80, 40], "600 K": [470, 286, 154, 78], "900 K": [560, 384, 219, 109]}, "second": {"300 K": [368, 207, 95, 37], "600 K": [526, 335, 175, 72], "900 K": [598, 424, 247, 102]}, "third": {"300 K": [374, 203, 100, 40], "600 K": [528, 338, 184, 77], "900 K": [593, 418, 239, 109]}}, "conductivity_over_relaxation_time_1e18_per_ohm_m_s": {"300 K": [0.11, 0.93, 6.7, 47], "600 K": [0.077, 0.74, 6.2, 46], "900 K": [0.063, 0.61, 5.6, 42]}, "conductivity_over_relaxation_time_by_axis_1e18_per_ohm_m_s": {"best conducting": {"300 K": [0.19, 1.4, 7.9, 52], "600 K": [0.1, 0.97, 7.1, 50], "900 K": [0.076, 0.73, 6.2, 46]}, "second": {"300 K": [0.07, 0.68, 6.3, 45], "600 K": [0.063, 0.63, 5.8, 44], "900 K": [0.057, 0.56, 5.4, 41]}, "third": {"300 K": [0.069, 0.67, 5.8, 44], "600 K": [0.063, 0.62, 5.7, 43], "900 K": [0.057, 0.55, 5.2, 40]}}, "undoped_seebeck_coefficient_microvolt_per_K": {"600 K": -470, "900 K": -321}, "undoped_seebeck_coefficient_with_scattering_by_density_of_states_microvolt_per_K": {"600 K": -701, "900 K": -464}, "undoped_seebeck_coefficient_by_axis_microvolt_per_K": {"best conducting": {"600 K": -420, "900 K": -310}, "second": {"600 K": -504, "900 K": -327}, "third": {"600 K": -498, "900 K": -327}}, "undoped_conductivity_over_relaxation_time_1e18_per_ohm_m_s": {"600 K": 0.00067, "900 K": 0.02}, "undoped_conductivity_over_relaxation_time_by_axis_1e18_per_ohm_m_s": {"best conducting": {"600 K": 0.00077, "900 K": 0.023}, "second": {"600 K": 0.00062, "900 K": 0.019}, "third": {"600 K": 0.0006, "900 K": 0.019}}, "undoped_carriers_of_each_sign_per_cm3": {"600 K": 1500000000000000.0, "900 K": 5.3e+16}, "fermi_level_below_the_valence_band_top_eV": {"300 K": [-0.03, 0.04, 0.16, 0.4], "600 K": [-0.15, -0.02, 0.13, 0.39], "900 K": [-0.3, -0.12, 0.08, 0.36]}, "conductivity_mass_in_electron_masses": {"300 K": [0.26, 0.3, 0.42, 0.6], "600 K": [0.37, 0.38, 0.45, 0.62], "900 K": [0.45, 0.46, 0.5, 0.66]}, "seebeck_mass_in_electron_masses": {"300 K": [0.29, 0.36, 0.69, 1.3], "600 K": [0.53, 0.57, 0.79, 1.3], "900 K": [0.77, 0.79, 0.92, 1.3]}, "highest_power_factor_over_relaxation_time_1e10_W_per_m_K2_s": {"300 K": 7.2, "600 K": 26, "900 K": 49}, "doping_at_that_power_factor_per_cm3": {"300 K": 1e+21, "600 K": 9e+20, "900 K": 8e+20}, "seebeck_coefficient_at_that_power_factor_microvolt_per_K": {"300 K": 39, "600 K": 81, "900 K": 116}, "with_a_coefficient_of_at_least_100_microvolt_per_K": {"highest_power_factor_over_relaxation_time_1e10_W_per_m_K2_s": {"300 K": 4.9, "600 K": 25}, "doping_at_that_power_factor_per_cm3": {"300 K": 7e+19, "600 K": 5e+20}, "seebeck_coefficient_at_that_power_factor_microvolt_per_K": {"300 K": 101, "600 K": 101}}, "gap_of_these_bands_eV": 0.83}, "structure": {"cell": {"a": 12.538, "b": 5.921, "c": 5.879, "beta": 117.47}, "sites": [["Cd", "4c", 0.1205, 0, 0.8608], ["Ge", "4c", 0.1236, 0.5125, 0.3781], ["As", "2a", 0, 0.2878, 0], ["As", "4c", 0.2505, 0.2608, 0.7244], ["P", "2b", 0, 0.7225, 0.5]], "relaxed_in": "r²SCAN+rVV10", "starting_structure": "a calculated one from the Open Quantum Materials Database"}, "ground_state": {"method": "r²SCAN+rVV10", "program": "dft", "energy_above_hull_meV_per_atom": 2, "magnetic_order": "none"}, "notes_on_the_results": {"notes": ["The bands are r²SCAN's, corrected by a fit to HSE06's own levels at 43 k-points. Near the edges the fit misses a point that is left out of it by about 2 meV, on average.", "The bands have a gap of 0.83 eV, against a gap of 0.42 eV in r²SCAN with spin–orbit coupling. HSE06 was made self-consistent on a thin k-mesh, which can widen a narrow gap by about 0.05 eV.", "Within 0.3 eV of their top, the valence bands have maxima at Γ (one valley) and at Γ (one valley, 0.19 eV lower).", "The undoped crystal's own electrons and holes change the coefficient by 10 μV/K or more up to 10¹⁸ per cm³ at 900 K, and the second set's often at heavier doping and lower temperature too. Those values hang on the gap, and on giving electrons and holes the same relaxation time.", "The undoped values hang on the gap, and the coefficient above all on the assumption that electrons and holes have the same relaxation time. At 600 and 900 K they hold only for a perfect crystal, since a real one's defects can outnumber so few carriers. At 300 K the gap is too wide for the sums to give them.", "The highest power factor is sought among the dopings of 10¹⁷ to 10²¹ per cm³ that give the coefficient the carriers' own sign, and leave the Fermi level within 0.5 eV of the gap. At 300 K it is still rising at one of those limits. At 300 and 600 K its coefficient is under 100 μV/K in size, so the carriers' own conduction of heat would leave a poor thermoelectric.", "The remaining notes are on the crystal's structure and ground state.", "In r²SCAN+rVV10, a gap as narrow as this crystal's is often half the real one, or less."]}, "run_times": {"this_property": ["r²SCAN single point, 2 runs (8 atoms): 12 s (48 k-points) and 16 s (200 k-points) on 4 vCPUs (Intel Xeon 6975P-C).", "r²SCAN single point with band energies, 2 runs (8 atoms, 135 k-points): 11 s (bands at 5 k-points) and 31 s (bands at 172 k-points) on 4 vCPUs.", "r²SCAN+SOC single point with band energies, 7 runs (8 atoms, 96 k-points): from 16 s (bands at 7 k-points) to 37 s (bands at 58 k-points) on 16 vCPUs (AMD EPYC), summing to 3.5 min.", "Gaussian-process model of a hybrid's correction to the bands, 3 runs: 1 s each on 4 vCPUs (AMD EPYC), summing to 3 s.", "HSE06+SOC single point with band energies, 2 runs (8 atoms, 16 k-points, light settings): 3.1 min (bands at 16 k-points) and 3.4 min (bands at 20 k-points) on 16 vCPUs (AMD EPYC).", "BoltzTraP2, band interpolation and Boltzmann transport (8 atoms, 10 bands, 370 irreducible k-points): 16 s on 4 vCPUs (AMD EPYC).", "BoltzTraP2, band interpolation and search for valleys (8 atoms, 10 bands, 370 irreducible k-points): 13 s on 4 vCPUs (AMD EPYC).", "Together these used 2.8 vCPU-hours."]}}